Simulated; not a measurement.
{"formula": "CuGaSiSe4", "space_group": "I-4", "property": "surface energy and band edges", "of": {"face": "(1 1 0)", "terminations": ["half a plane of SiSe2, with CuGaSe2 at 1.99 Å beneath it as cut", "half a plane of SiSe2, with CuGaSe2 at 1.99 Å beneath it as cut"]}, "method": {"name": "r²SCAN on a slab, with HSE06 for the band edges that are marked so", "program": "dft", "known_error": "In our tests on ten faces, ionisation energies were on average 0.4 eV off in HSE06 and 0.8 in r²SCAN, and up to 1.1 and 1.7 too low (MgO), and seven faces' affinities 0.3 and 0.4 eV off on average, and up to 0.9 and 1.2; the surface energy is untested."}, "notes": ["The band edges are the crystal's own, and leave out the face's states in the gap, which either side may hold.", "The cut leaves half of one plane on each side, and a face that ends in a whole plane can have very different values.", "The cut breaks 2.4 Cu–Se (2.42 Å), 2.4 Ga–Se (2.43 Å) and 2.4 Si–Se (2.29 Å) bonds per nm², for the two new faces together.", "The slab's two sides end in the same planes, but their atoms may lie differently, so its energy and stress are their means, and any pair of numbers has one for each.", "The slab is bare and stoichiometric. A learned potential (PET-OMat) chose its cut and starting positions, from which r²SCAN relaxed it, with its middle held. A reconstruction may have been missed.", "The remaining notes are on the crystal's structure and ground state.", "r²SCAN puts Cu's and Ag's filled d levels too high, so such a compound's gap is typically 0.6 to 1.1 eV too narrow, and can close."], "values": {"mean_surface_energy_J_per_m2": 0.54, "ionisation_energy_eV": [5.97, 6.04], "electron_affinity_eV": [4.09, 4.15], "ionisation_energy_hse06_eV": [6.51, 6.6], "electron_affinity_hse06_eV": [3.87, 3.96], "filled_surface_states_above_valence_top_eV": 0.36, "empty_surface_states_below_conduction_bottom_eV": 0.33, "mean_tensile_surface_stress_averaged_over_directions_N_per_m": 0.3, "outer_atoms_move_out_from_slab_middle_A": [{"Se": {"least": 0.03, "greatest": 0.41}, "Si": -0.62}, {"Se": {"least": 0.07, "greatest": 0.24}, "Si": -0.58}]}, "structure": {"cell": {"a": 5.63, "c": 10.279}, "sites": [["Cu", "2a", 0, 0, 0], ["Ga", "2b", 0, 0, 0.5], ["Si", "2c", 0, 0.5, 0.25], ["Se", "8g", 0.2454, 0.2527, 0.1344]], "relaxed_in": "r²SCAN", "starting_structure": "a calculated one, made by putting other elements into a structure from the Materials Project or the Crystallography Open Database and relaxing it with the learned potential PET-OMat", "slab": {"atoms": 84, "thickness_A": 23.9, "surface_cell": {"a": 6.5, "b": 13.0, "gamma": 75.5}}}, "ground_state": {"method": "r²SCAN", "program": "dft", "energy_above_hull_meV_per_atom": 8, "magnetic_order": "none"}, "notes_on_the_results": {"notes": ["Relaxing forms new Cu–Si bonds of 2.47 Å.", "Another cut of this face gives 0.47 J/m², as the mean of its two sides."]}, "run_times": {"this_property": ["The learned potential PET-OMat, first guess at the structure, which DFT may not use (7 atoms): 10 s on 4 vCPUs (Intel Xeon).", "The learned potential PET-OMat, screening and relaxations of candidate slabs, 4 runs (at most 128 atoms): from 68 s (1 face) to 5.1 min (13 faces) on 16 vCPUs (AMD EPYC), summing to 9.2 min.", "r²SCAN single point, 16 runs: from 19 s (56 atoms, 2 k-points, cell with vacuum) to 2.5 min (42 atoms, 81 k-points, cell with vacuum) on 16 vCPUs (AMD EPYC), summing to 18 min.", "r²SCAN single point, 8 runs: from 9 s (7 atoms, 72 k-points) to 40 s (28 atoms, 8 k-points, cell with vacuum) on 4 vCPUs (AMD EPYC), summing to 2.5 min.", "r²SCAN relaxation in a fixed cell, 6 runs (cell with vacuum): from 22 s (28 atoms, 6 k-points, 5 steps) to 2.4 min (84 atoms, 6 k-points, 7 steps) on 16 vCPUs (AMD EPYC), summing to 5.8 min.", "r²SCAN single point with band energies, 3 runs (cell with vacuum): from 52 s (42 atoms, 16 k-points, bands at 20 k-points) to 3.8 min (84 atoms, 8 k-points, bands at 17 k-points) on 16 vCPUs (AMD EPYC), summing to 6.0 min.", "r²SCAN single point with band energies (7 atoms, 4×4×4 k-mesh, bands at 1 k-point): 7 s on 4 vCPUs (AMD EPYC).", "HSE06 single point (7 atoms, 4×4×4 k-mesh): 16 s on 16 vCPUs (AMD EPYC).", "HSE06 single point, 3 runs (cell with vacuum): from 42 s (28 atoms, 4 k-points) to 83 s (28 atoms, 6 k-points) on 16 vCPUs (AMD EPYC), summing to 3.4 min.", "Together these used 11 vCPU-hours.", "These runs were for 5 cuts of its faces together."]}}